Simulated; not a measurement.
{"formula": "Na5NbO5", "space_group": "C2/c", "property": "refractive index and optical absorption", "method": {"name": "r²SCAN by independent particles, moved to HSE06's gap, without excitons, local fields, phonons or spin–orbit coupling", "program": "dft", "known_error": "In our tests on 54 crystals with direct gaps over 1.2 eV, it missed the refractive index measured below the gap by 3% on average, while Abbe numbers were about a quarter too high, and absorption near the edge was often only half the measured."}, "notes": ["The onsets share the error of HSE06's gap. In our tests on 35 oxides of early transition metals to which it gave over 4 eV, HSE06's gap was always wider than the measured one, mostly an edge of absorption, by 1.0 eV on average.", "The remaining notes are on the crystal's structure and ground state.", "In a wide-gap oxide of Ti, V, Nb, Ta, Mo or W, the gap in r²SCAN is typically 0 to 15% below the measured edge of absorption, by our tests."], "caution": "The crystal's structure or ground state is in some doubt; see the notes after the results.", "structure": {"cell": {"a": 6.268, "b": 10.183, "c": 9.991, "beta": 106.73}, "sites": [["Na", "4e", 0, 0.1689, 0.25], ["Na", "8f", 0.1656, 0.3416, 0.0783], ["Na", "8f", 0.1707, 0.1147, 0.5498], ["Nb", "4e", 0, 0.5918, 0.25], ["O", "4e", 0, 0.406, 0.25], ["O", "8f", 0.132, 0.3295, 0.6182], ["O", "8f", 0.2027, 0.1072, 0.1044]], "relaxed_in": "r²SCAN", "starting_structure": "a measured one from the Crystallography Open Database"}, "values": {"refractive_index_at_long_wavelengths": 1.72, "electronic_permittivity": 2.96, "refractive_index_at_589_nm": 1.76, "refractive_index_at_589_nm_by_polarisation": {"along b": 1.72, "at 33° from c": 1.76, "at 49° from a": 1.79}, "birefringence_at_long_wavelengths": 0.054, "birefringence_at_589_nm": 0.066, "abbe_number": 29, "onset_of_direct_absorption_at_1_per_μm_eV": 4.38, "onset_above_band_gap_eV": 0.2, "onset_of_direct_absorption_at_10_per_μm_eV": 5.52, "direct_absorption_at_589_nm_per_μm": 0, "efficiency_of_an_ideal_solar_cell_0.5_μm_thick_by_direct_absorption_percent": 0.0}, "ground_state": {"method": "r²SCAN", "program": "dft", "energy_above_hull_meV_per_atom": 0, "magnetic_order": "none"}, "notes_on_the_results": {"notes": ["Every transition is moved up by 1.03 eV, which makes the least direct gap 4.18 eV, as in HSE06. That is also its band gap.", "The transition across r²SCAN's least direct gap, at Γ, is forbidden or nearly so: its Kane energy 2|p|²/m is under 0.01 eV. The first transition at that point whose mean Kane energy is 1 eV or more lies 2.16 eV higher.", "Some polarisation reaches 1 per μm at 4.31 eV, and at 4.90 eV all of them do, a spread of 0.59 eV. The first polarisation lies at 43° from a and the last along b, 90° apart.", "Up to 11 eV, the mean ε₂, smoothed, has peaks of 4.2 at 6.5 eV, 3.1 at 7.6 eV, 4.3 at 8.5 eV and 2.8 at 10.3 eV.", "The remaining notes are on the crystal's structure and ground state.", "Learned potentials relaxed some other structures of this formula and put them higher, and DFT didn't calculate them, so one may still be lower."]}, "run_times": {"this_property": ["HSE06 single point with band energies (22 atoms, 18 k-points, bands at 4 k-points): 22 s on 16 vCPUs (AMD EPYC).", "r²SCAN single point with independent-particle optics, 2 runs (22 atoms, 63 k-points): 20 s (1 k-point for the optics, 45 empty bands) and 7.5 min (76 empty bands) on 4 vCPUs (AMD EPYC).", "Together these used 37 vCPU-minutes."]}}